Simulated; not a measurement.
{"material": "amorphous SiO₂/largely crystalline HfO₂ with an oxide layer of 75% Pa and 25% V", "family": "dipole layers between amorphous silica and largely crystalline hafnia", "design": {"dopant": "V", "codopant": "Pa", "share": 75}, "added_cations_1e14_per_cm2": {"Pa": 5.44, "V": 1.81}, "method": "Learned potentials made this structure. NEP89 quenched the two films, and PET-MAD relaxed them, and then, with every mass set to 25 u, melted the middle of the stack at 5000 K, held it at 3200 K for 4.5 ps, cooled it to 1400 K in 9 ps and then to 100 K, and relaxed it. r²SCAN at 500 eV (PAW, Γ point, dipole correction) then relaxed it for up to 12 steps, towards 0.12 eV/Å. Atoms tagged 0 stayed where the potentials put them, and those tagged 2 moved as one body. The undoped stacks' and crystalline oxides' values were calculated beforehand in the DFT code, with the same PAW files. A threshold shift is the vacuum step of a blank, which is the same stack with a layer of HfO₂, less this stack's.", "check_against_measurements": "This method missed its check: for six elements, differences between mean shifts were 0.32 V off, where 0.25 was allowed and predicting no change gives 0.44. That supports a large change's direction, and not its size. The other quantities are unchecked. No measured shift was compared for Pa. No measured shift was compared for V.", "limits": "There is no silicon channel, gate metal or fixed charge, and the layer was put at the interface by hand. The potentials have no explicit long-range electrostatics. PET-MAD's energies favour large dipoles more than r²SCAN's do, so it probably exaggerates differences between layers. The slab's free faces can set its gap. The melt's height is fixed by an assumed volume for each oxide, which the added thickness mostly repeats.", "note": "This is one small glass. Its step scatters from glass to glass by 0.6 to 1.2 V, depending on the layer, so only the mean of many is a prediction. A state's shares are as the DFT code divides it among the atoms, and another division would give other shares.", "zero_of_the_shifts": "The blank only adds HfO₂ to HfO₂, which should shift nothing, yet its vacuum step lies 0.26 ± 0.05 V from that of the stack with no layer, for an unknown cause. So the zero of these shifts is unsure by about that much, and those from the blank were mostly more negative than the measured ones.", "threshold_shift_of_all_cells_V": {"mean": -0.267, "standard_error": 0.06, "cells": 127, "mean_from_the_stack_with_no_layer": -0.001}, "r2SCAN": {"vacuum_step_hafnia_less_silica_eV": -2.085, "slab_gap_eV": 2.735, "highest_filled_state_shares": {"O": 0.95, "Si": 0.02, "Hf": 0.02, "V": 0.0, "Pa": 0.01}, "lowest_empty_state_shares": {"O": 0.2, "Si": 0.0, "Hf": 0.03, "V": 0.47, "Pa": 0.3}, "threshold_shift_V": 0.467, "largest_force_left_eV_per_angstrom": 0.103, "dopants": {"Pa": {"effective_coordination_number": 5.47, "oxygen_bond_angstrom": 2.187, "share_of_its_oxygens_on_Si": 0.31, "share_of_its_oxygens_on_Hf": 0.52}, "V": {"effective_coordination_number": 3.84, "oxygen_bond_angstrom": 1.738, "share_of_its_oxygens_on_Si": 0.11, "share_of_its_oxygens_on_Hf": 0.44}}, "Si_O_Si_bridges": 42, "oxygens_on_one_Si": 12, "O_O_bonds": 0}, "structure_from_the_learned_potentials": {"cell_angstrom": [10.5, 10.5, 30.0], "elements": "O O O O Si O Si O O O O O Si O O Si Si Si O Si Si O O O Si O Si O O Si O O O Si O O O O O Si Si O O Si O O O O O Si Si O O O O O O Si Si O Si O O O Si Si O O Si O O Si O O Hf Hf O O O O O O O O O Hf Hf O Hf O Hf Hf Hf Hf O O Hf O Hf O O O O O O O O Hf Hf O Hf Hf Hf O O O Hf O O O O O O Hf O Hf O O O O O O Hf Hf O O O Hf O O O O Hf Hf O V Pa O O O Pa O O O O O O O O Pa Pa O O O V Pa O O O Pa O O", "tags": "1011000011011110101110010000111011011111000100010111010000001110010100101121121211222112121112222122121112122222112222212112111112122121111222121111111111111111111111111111", "positions_angstrom": [[4.513, 8.523, 10.019], [8.443, 6.073, 7.884], [2.184, 4.788, 12.224], [5.774, 9.948, 12.073], [9.724, 2.888, 8.366], [2.887, 0.908, 8.07], [4.263, 3.494, 7.038], [10.034, 6.24, 5.874], [0.282, 9.73, 10.192], [2.817, 9.986, 11.99], [4.219, 4.968, 6.371], [8.074, 5.943, 10.562], [3.552, 1.74, 9.328], [5.318, 5.995, 10.235], [10.254, 1.841, 14.563], [7.697, 0.242, 5.895], [2.062, 0.929, 11.882], [8.454, 5.959, 6.251], [6.985, 1.549, 13.027], [8.567, 8.708, 14.949], [4.238, 6.259, 14.224], [3.634, 6.554, 8.233], [2.22, 6.694, 6.068], [8.566, 0.083, 11.548], [1.938, 1.7, 6.984], [7.77, 4.581, 5.661], [6.352, 8.117, 6.155], [4.83, 7.526, 6.011], [7.211, 4.204, 9.239], [7.308, 0.036, 12.603], [0.004, 3.709, 19.014], [3.028, 2.708, 6.282], [8.895, 8.698, 8.915], [8.563, 5.176, 9.193], [8.655, 2.882, 7.178], [9.458, 1.714, 9.562], [1.701, 3.484, 16.071], [2.32, 1.384, 13.436], [2.628, 1.892, 10.662], [9.868, 0.574, 10.694], [7.491, 9.409, 8.538], [9.236, 10.458, 5.452], [0.541, 7.594, 7.969], [0.326, 6.77, 14.144], [6.641, 9.567, 5.423], [3.904, 3.24, 8.63], [10.012, 4.357, 9.0], [6.766, 9.822, 9.855], [6.643, 8.289, 7.738], [4.092, 6.963, 9.745], [6.619, 5.055, 10.554], [9.39, 7.525, 14.209], [7.672, 0.173, 7.529], [0.972, 7.099, 12.661], [0.144, 10.117, 7.736], [0.609, 8.67, 5.568], [5.844, 3.1, 6.867], [0.024, 8.908, 8.817], [0.727, 7.261, 6.369], [7.322, 1.73, 5.343], [2.298, 6.396, 12.048], [5.077, 0.44, 14.769], [2.681, 6.746, 10.529], [1.306, 0.767, 5.812], [0.179, 10.134, 6.106], [5.297, 9.87, 10.477], [0.671, 2.4, 7.784], [7.654, 5.465, 17.735], [3.73, 6.478, 6.635], [7.495, 7.1, 5.609], [4.725, 0.76, 9.872], [7.357, 3.101, 6.25], [10.266, 2.12, 21.044], [5.283, 5.587, 20.877], [7.46, 7.306, 24.229], [1.329, 3.927, 20.488], [10.375, 5.576, 17.289], [8.608, 2.056, 24.657], [10.134, 1.836, 17.277], [8.934, 3.807, 22.844], [2.512, 5.738, 20.445], [10.283, 9.016, 21.029], [3.358, 5.552, 24.654], [0.96, 3.803, 22.651], [0.921, 9.055, 24.609], [1.782, 2.302, 17.756], [8.963, 2.336, 19.182], [8.61, 9.054, 24.657], [6.292, 3.594, 20.507], [6.209, 3.808, 22.644], [4.021, 5.508, 18.91], [5.87, 0.326, 20.522], [1.252, 7.422, 20.556], [7.461, 3.806, 24.23], [3.364, 9.059, 24.653], [6.168, 9.057, 24.598], [4.8, 9.058, 23.124], [7.318, 1.738, 20.251], [10.052, 9.056, 23.135], [3.363, 2.056, 24.653], [5.469, 2.813, 16.109], [3.68, 3.806, 22.836], [1.38, 0.174, 18.326], [3.104, 5.355, 14.948], [8.032, 7.064, 19.697], [3.684, 7.306, 22.844], [7.439, 2.773, 17.792], [4.8, 2.058, 23.123], [7.463, 0.305, 24.23], [0.919, 2.057, 24.612], [10.051, 2.057, 23.136], [2.213, 3.804, 24.234], [0.948, 0.347, 20.444], [4.676, 7.607, 15.041], [8.933, 7.309, 22.838], [6.163, 5.557, 24.601], [2.213, 7.306, 24.234], [6.21, 7.304, 22.642], [0.962, 7.309, 22.65], [8.165, 4.141, 19.983], [3.683, 0.309, 22.837], [0.376, 5.128, 14.327], [4.801, 0.306, 18.865], [2.218, 0.306, 24.235], [5.301, 3.929, 18.851], [6.212, 7.486, 20.553], [7.596, 8.034, 16.087], [4.951, 8.998, 21.053], [4.959, 2.086, 21.083], [0.916, 5.56, 24.602], [2.502, 9.64, 15.626], [8.606, 5.559, 24.653], [4.797, 5.556, 23.126], [1.66, 5.69, 16.562], [6.167, 2.059, 24.597], [2.045, 2.058, 19.914], [7.689, 9.514, 13.818], [5.827, 7.413, 16.735], [7.817, 1.384, 15.608], [8.936, 0.306, 22.844], [0.962, 0.305, 22.654], [6.211, 0.305, 22.644], [9.371, 5.572, 18.972], [10.047, 5.559, 23.129], [10.5, 7.495, 18.964], [6.698, 4.285, 16.969], [3.736, 9.717, 14.038], [2.233, 9.117, 20.149], [5.56, 5.443, 13.912], [7.417, 4.291, 15.466], [5.991, 1.016, 16.948], [5.33, 7.282, 18.758], [6.429, 4.082, 11.789], [9.545, 9.774, 15.744], [4.063, 3.164, 13.583], [3.306, 1.26, 17.08], [9.656, 0.376, 19.393], [3.564, 7.005, 12.922], [4.948, 9.252, 16.858], [6.07, 3.341, 13.808], [3.078, 9.648, 17.759], [2.851, 6.838, 17.76], [10.428, 5.588, 20.891], [5.229, 5.471, 16.854], [9.479, 1.11, 15.779], [8.865, 8.983, 19.046], [1.24, 7.268, 15.378], [0.454, 1.16, 11.736], [2.499, 4.171, 18.437], [1.934, 3.55, 13.947], [7.378, 10.264, 17.929], [7.361, 9.326, 20.481]]}, "structure_after_r2SCAN": {"cell_angstrom": [10.5, 10.5, 30.0], "elements": "O O O O Si O Si O O O O O Si O O Si Si Si O Si Si O O O Si O Si O O Si O O O Si O O O O O Si Si O O Si O O O O O Si Si O O O O O O Si Si O Si O O O Si Si O O Si O O Si O O Hf Hf O O O O O O O O O Hf Hf O Hf O Hf Hf Hf Hf O O Hf O Hf O O O O O O O O Hf Hf O Hf Hf Hf O O O Hf O O O O O O Hf O Hf O O O O O O Hf Hf O O O Hf O O O O Hf Hf O V Pa O O O Pa O O O O O O O O Pa Pa O O O V Pa O O O Pa O O", "tags": "1011000011011110101110010000111011011111000100010111010000001110010100101121121211222112121112222122121112122222112222212112111112122121111222121111111111111111111111111111", "positions_angstrom": [[4.493, 8.716, 9.991], [8.443, 6.073, 7.884], [2.131, 5.245, 12.242], [5.805, 10.271, 12.077], [9.724, 2.888, 8.366], [2.887, 0.908, 8.07], [4.263, 3.494, 7.038], [10.034, 6.24, 5.874], [0.301, 9.75, 10.188], [2.942, 10.295, 12.22], [4.219, 4.968, 6.371], [8.114, 6.007, 10.543], [3.541, 1.776, 9.305], [5.361, 6.24, 10.157], [10.488, 2.66, 14.437], [7.697, 0.242, 5.895], [2.101, 1.184, 11.95], [8.454, 5.959, 6.251], [7.074, 1.996, 12.784], [8.719, 9.4, 14.913], [4.429, 6.809, 14.083], [3.634, 6.554, 8.233], [2.22, 6.694, 6.068], [8.598, 0.207, 11.535], [1.938, 1.7, 6.984], [7.77, 4.581, 5.661], [6.352, 8.117, 6.155], [4.83, 7.526, 6.011], [7.174, 4.283, 9.246], [7.333, 0.439, 12.532], [0.229, 4.506, 18.864], [3.028, 2.708, 6.282], [8.896, 8.703, 8.924], [8.577, 5.188, 9.191], [8.655, 2.882, 7.178], [9.5, 1.742, 9.578], [1.861, 4.212, 16.07], [2.459, 1.868, 13.384], [2.604, 1.984, 10.614], [9.936, 0.611, 10.697], [7.491, 9.409, 8.538], [9.236, 10.458, 5.452], [0.541, 7.594, 7.969], [0.491, 7.465, 14.069], [6.641, 9.567, 5.423], [3.904, 3.24, 8.63], [10.012, 4.357, 9.0], [6.796, 9.847, 9.872], [6.643, 8.289, 7.738], [4.095, 7.148, 9.68], [6.602, 5.245, 10.483], [9.561, 8.237, 14.168], [7.672, 0.173, 7.529], [1.062, 7.649, 12.542], [0.144, 10.117, 7.736], [0.609, 8.67, 5.568], [5.844, 3.1, 6.867], [0.024, 8.908, 8.817], [0.727, 7.261, 6.369], [7.322, 1.73, 5.343], [2.356, 6.843, 11.989], [5.244, 1.374, 14.649], [2.657, 7.022, 10.43], [1.306, 0.767, 5.812], [0.179, 10.134, 6.106], [5.335, 10.016, 10.481], [0.671, 2.4, 7.784], [7.911, 6.139, 17.585], [3.73, 6.478, 6.635], [7.495, 7.1, 5.609], [4.769, 0.892, 9.867], [7.357, 3.101, 6.25], [10.526, 3.01, 20.946], [5.518, 6.484, 20.757], [7.713, 8.202, 24.118], [1.529, 4.797, 20.372], [10.618, 6.44, 17.189], [8.861, 2.952, 24.546], [10.233, 2.587, 17.107], [9.187, 4.703, 22.733], [2.727, 6.63, 20.329], [10.538, 9.9, 20.9], [3.611, 6.448, 24.544], [1.213, 4.699, 22.54], [1.174, 9.951, 24.499], [2.046, 3.112, 17.735], [9.138, 3.175, 19.003], [8.862, 9.95, 24.546], [6.523, 4.468, 20.396], [6.462, 4.704, 22.534], [4.231, 6.368, 18.804], [6.128, 1.199, 20.444], [1.455, 8.277, 20.439], [7.713, 4.702, 24.12], [3.617, 9.956, 24.543], [6.421, 9.953, 24.488], [5.053, 9.954, 23.013], [7.553, 2.599, 20.156], [10.305, 9.952, 23.024], [3.616, 2.952, 24.542], [5.596, 3.618, 16.065], [3.932, 4.702, 22.725], [1.592, 1.072, 18.289], [3.269, 5.985, 14.874], [8.205, 7.943, 19.454], [3.937, 8.203, 22.733], [7.567, 3.473, 17.66], [5.052, 2.954, 23.013], [7.716, 1.201, 24.12], [1.172, 2.954, 24.501], [10.304, 2.953, 23.025], [2.466, 4.701, 24.123], [1.139, 1.268, 20.367], [4.864, 8.233, 14.826], [9.185, 8.205, 22.728], [6.416, 6.453, 24.49], [2.466, 8.202, 24.124], [6.463, 8.201, 22.532], [1.215, 8.205, 22.539], [8.393, 4.972, 19.844], [3.936, 1.205, 22.726], [0.582, 5.858, 14.417], [5.116, 0.994, 18.742], [2.471, 1.202, 24.125], [5.529, 4.811, 18.757], [6.427, 8.366, 20.413], [7.837, 8.746, 16.137], [5.194, 9.88, 20.956], [5.193, 2.954, 20.959], [1.168, 6.456, 24.492], [2.67, 10.427, 15.743], [8.859, 6.455, 24.543], [5.05, 6.452, 23.015], [1.883, 6.5, 16.406], [6.42, 2.955, 24.487], [2.307, 2.932, 19.887], [7.65, 10.072, 13.885], [5.972, 8.228, 16.588], [7.957, 2.215, 15.379], [9.189, 1.202, 22.734], [1.215, 1.201, 22.544], [6.464, 1.201, 22.533], [9.569, 6.422, 18.821], [10.3, 6.455, 23.019], [10.7, 8.368, 18.855], [6.864, 5.047, 16.812], [3.93, 10.432, 14.148], [2.508, 9.935, 19.969], [5.716, 5.919, 13.814], [7.552, 4.972, 15.315], [6.187, 1.805, 16.831], [5.499, 8.205, 18.623], [6.266, 4.355, 11.747], [9.685, 10.582, 15.545], [4.098, 3.766, 13.655], [3.588, 2.045, 17.123], [9.862, 1.266, 19.339], [3.705, 7.387, 12.736], [5.114, 10.095, 16.549], [6.134, 3.761, 13.754], [3.306, 10.438, 17.814], [3.08, 7.694, 17.606], [10.643, 6.458, 20.762], [5.44, 6.295, 16.738], [9.619, 1.91, 15.61], [9.098, 9.868, 18.922], [1.487, 8.068, 15.195], [0.493, 1.176, 11.794], [2.743, 5.005, 18.375], [2.018, 4.118, 13.977], [7.687, 11.105, 17.765], [7.606, 10.18, 20.358]]}, "run_times": ["melt and quench of 2 cells with the learned potential PET-MAD, 64 runs (172 atoms): 1,989 to 6,439 s each on 4 vCPUs (AMD EPYC, Intel Xeon).", "r²SCAN relaxation, 128 runs (172 atoms): 423 to 2,079 s each on 16 vCPUs (AMD EPYC, Intel Xeon).", "HSE06 single point, 4 runs (172 atoms): 623 to 1,666 s each on 16 vCPUs (AMD EPYC, Intel Xeon)."]}